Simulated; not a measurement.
{"formula": "SrSeO4", "space_group": "Cmce", "property": "refractive index and optical absorption", "method": {"name": "r²SCAN by independent particles, moved to HSE06's gap, without excitons, local fields, phonons or spin–orbit coupling", "program": "dft", "known_error": "In our tests on 54 crystals with direct gaps over 1.2 eV, it missed the refractive index measured below the gap by 3% on average, while Abbe numbers were about a quarter too high, and absorption near the edge was often only half the measured."}, "notes": ["Coordinates of k are in the reciprocal axes of the conventional cell.", "The remaining notes are on the crystal's structure and ground state.", "The gap in r²SCAN is typically 20 to 30% too narrow, by our tests."], "values": {"refractive_index_at_long_wavelengths": 1.67, "electronic_permittivity": 2.79, "refractive_index_at_589_nm": 1.69, "refractive_index_at_589_nm_by_polarisation": {"along a": 1.67, "along b": 1.67, "along c": 1.72}, "birefringence_at_long_wavelengths": 0.054, "birefringence_at_589_nm": 0.056, "abbe_number": 59, "onset_of_direct_absorption_at_1_per_μm_eV": 6.61, "onset_above_band_gap_eV": 0.7, "onset_of_direct_absorption_at_10_per_μm_eV": 7.12, "direct_absorption_at_589_nm_per_μm": 0, "efficiency_of_an_ideal_solar_cell_0.5_μm_thick_by_direct_absorption_percent": 0.0}, "structure": {"cell": {"a": 7.519, "b": 14.977, "c": 6.644}, "sites": [["Sr", "8f", 0, 0.1268, 0.1165], ["Se", "8f", 0, 0.1221, 0.6157], ["O", "8f", 0, 0.039, 0.7771], ["O", "8f", 0, 0.2131, 0.7551], ["O", "16g", 0.1729, 0.1203, 0.464]], "relaxed_in": "r²SCAN", "starting_structure": "a guess, made by putting other elements into another crystal's structure, and relaxing or resizing it with learned potentials"}, "ground_state": {"method": "r²SCAN", "program": "dft", "energy_above_hull_meV_per_atom": 21, "magnetic_order": "none"}, "notes_on_the_results": {"notes": ["Every transition is moved up by 1.31 eV, which makes the least direct gap 6.12 eV, as in HSE06. The band gap in HSE06 is 5.91 eV, and without phonons nothing is absorbed between the two.", "The transition across r²SCAN's least direct gap, at a point near k = (0, 0.17, 0), is forbidden or nearly so: its Kane energy 2|p|²/m is under 0.01 eV. The first transition at that point whose mean Kane energy is 1 eV or more lies 0.67 eV higher.", "Direct absorption that is under 1 per μm, but can still matter in a thick piece, begins at the least direct gap of 6.12 eV.", "Some polarisation reaches 1 per μm at 6.49 eV, and at 6.73 eV all of them do, a spread of 0.24 eV. By axis, it is first reached at 6.49 eV along a, 6.71 eV along b and 6.73 eV along c.", "Up to 13 eV, the mean ε₂, smoothed by 0.1 eV, has peaks of 2.2 at 8.3 eV, 3.5 at 9.9 eV and 4.4 at 12.2 eV.", "The onsets share the error of HSE06's gap. In our tests on crystals other than halides to which it gave 4 to 6 eV, HSE06 missed 14 measured band gaps by 0.4 eV on average, nearly always too narrow, and 28 edges of absorption by as much, either way.", "The remaining notes are on the crystal's structure and ground state.", "The crystal lies 21 meV per atom above another structure of this formula, a measured one (COD 9014342) in space group P2_1/c."]}, "run_times": {"this_property": ["HSE06 single point with band energies (24 atoms, 3×3×3 k-mesh, bands at 6 k-points): 19 s on 16 vCPUs (AMD EPYC).", "r²SCAN single point with independent-particle optics (24 atoms, 48 k-points, 24-point k-mesh for the optics, 198 bands, k·p interpolation between the k-points): 1.9 min on 4 vCPUs (AMD EPYC).", "r²SCAN single point with independent-particle optics (24 atoms, 48 k-points, 1 k-point for the optics, 68 empty bands): 33 s on 4 vCPUs (AMD EPYC).", "Together these used 15 vCPU-minutes."]}}